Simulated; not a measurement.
{"formula": "FeCr2S4", "space_group": "C2/m", "property": "magnetic ground state among collinear orders", "method": {"name": "r²SCAN", "program": "dft", "known_error": "On insulators without a U in our tests, it told rightly whether a magnet has a net moment or is an antiferromagnet in 124 of 135, missed measured ordered moments by 0.4 μB on average, and gave an order to 9 of 22 that really have none. Its competing phases and elements may have used one too. Put on one zero, their energies agreed within 0.13 meV per atom in nine of ten, but about one magnetic run in fifty ended in another state."}, "notes": ["The moments are spins alone, and a site's is that within a sphere whose radius is about 0.4 of its atom's shortest bond.", "A label such as S1 counts that element's sites, in the structure's order.", "A real form can lie above another if it is made at high pressure or temperature. DFT can also misrank two forms, as r²SCAN puts rutile above anatase, and hcp Co above bcc.", "r²SCAN's large moments can open a gap in a chalcogenide or pnictide of Fe, Co or Ni that is really a metal, as FeSe is, though a real gap may also be over twice as wide."], "caution": "Some of these results are doubtful; see the notes after them.", "values": {"magnetic_order": "ferrimagnetic", "kind_of_order_is_decided_in_this_method": false, "net_moment_μB_per_formula_unit": 2.0, "magnetisation_T": 0.2, "site_moments_μB": {"Fe": -3.35, "Cr": 2.66, "S1": -0.11, "S2": -0.12}, "list_of_orders": [{"order": "the ground state's order (spins opposed in all of the Cr–Fe pairs at 2.95 Å, none of the Cr–Cr pairs at 3.38 Å, none at 3.59 Å, all of the Cr–Fe pairs at 4.35 Å and all at 4.55 Å)", "energy_meV_per_magnetic_atom": -67}, {"order": "spins opposed in all of the Cr–Fe pairs at 2.95 Å, half of the Cr–Cr pairs at 3.38 Å, half at 3.59 Å, half of the Cr–Fe pairs at 4.35 Å and none at 4.55 Å", "energy_meV_per_magnetic_atom": -61}, {"order": "spins opposed in all of the Cr–Fe pairs at 2.95 Å, all of the Cr–Cr pairs at 3.38 Å, none at 3.59 Å, none of the Cr–Fe pairs at 4.35 Å and all at 4.55 Å", "energy_meV_per_magnetic_atom": -58}, {"order": "parallel spins", "energy_meV_per_magnetic_atom": 0}]}, "measured": ["Measured on Cr2FeS4 (Fd-3m): ordered moment 3.69 μB (for Fe, 4 K, neutron powder diffraction).", "Measured on FeCr2S4 (cubic spinel, Fd-3m): ordered moment 2.64 μB (for Cr, 4 K, neutron powder diffraction).", "Measured on FeCr2S4 (Fd-3m): ordered moment 3.69 μB (for Fe, at 4 K, by neutron diffraction, on a powder).", "Measured on FeCr2S4 (Fd-3m): ordered moment 2.64 μB (for Cr, at 4 K, by neutron diffraction, on a powder).", "Measured on Cr2FeS4 (Fd-3m): ordered moment 4.2 μB (powder, for Fe, neutron diffraction).", "Measured on FeCr2S4 (spinel, Fd-3m): saturation moment per atom 0.227 μB.", "Measured on FeCr2S4 (normal spinel, Fd-3m): saturation moment per atom 0.2686 μB (single crystal, 4.2 K, SQUID magnetometry).", "Measured on FeCr2S4 (spinel, Fd-3m): saturation moment per atom 0.214 μB."], "structure": {"cell": {"a": 12.849, "b": 3.458, "c": 6.03, "beta": 118.29}, "sites": [["Fe", "2a", 0, 0, 0], ["Cr", "4i", 0.2609, 0, 0.2715], ["S", "4i", 0.1299, 0, 0.4519], ["S", "4i", 0.366, 0, 0.0291]], "relaxed_in": "r²SCAN", "starting_structure": "a calculated one from the Materials Project"}, "ground_state": {"method": "r²SCAN", "program": "dft", "energy_above_hull_meV_per_atom": 30}, "notes_on_the_results": {"notes": ["By their coarse meshes of k-points, the list's energies can be several meV off.", "The crystal lies 30 meV per atom above another structure of this formula, a measured one (COD 9012149) in space group Fd-3m.", "The magnetic order is undecided, since the lowest states are too close to rank with confidence. One of them has opposed spins and no net moment, and the values are for another. Spins are opposed in all of the Cr–Fe pairs at 2.95 Å and in none of the Cr–Cr pairs at 3.38 Å.", "This is the lowest state found from 33 collinear starts. The list's distances and energies, per Fe or Cr atom, are from rougher runs with fewer k-points, on one structure close to the final one. With the two compared states relaxed and with the full k-points, this state lies 66 meV per Fe or Cr atom below parallel spins. The gap depends on the order: in r²SCAN and on the same k-points, another state, with opposed spins and no net moment, has a gap of 0.50 eV. The list leaves out further states, from −42 up."]}}